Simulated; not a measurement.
{"formula": "CaEu2(BO3)2", "space_group": "C2/m", "property": "magnetic ordering temperature, exchange couplings and magnons", "method": {"name": "r²SCAN+U (U = 5.4 eV on Eu) linear response, with a classical Monte Carlo", "program": "The DFT code and UppASD 6.0.2", "known_error": "It gave 0.5 to 2.9 times the measured one, and came within a quarter for none."}, "notes": ["The spins are turned slightly, with all the electrons free to relax, and the energy is mapped on E = −Σ J e·e over pairs of unit vectors, so a positive J favours parallel spins.", "The Curie–Weiss temperature is much rougher than an ordering temperature, and can have the wrong sign where couplings compete.", "A coupling's neighbours are the number of such pairs that an atom of its first site has, on average.", "With the same couplings, quantum spins S would have mean-field and Curie–Weiss temperatures (S + 1)/S times as large as these classical ones.", "The model leaves out the spins' dipolar energy, which matters where they order at a few kelvin.", "With a U the couplings and magnons may still be too strong. Classical spins order too low, which can hide that in the temperature.", "The remaining notes are on the crystal's structure and ground state.", "r²SCAN can make the volume of a compound of divalent Eu 5% too small.", "r²SCAN puts europium's filled 4f states too high, so the real gap may be much wider than r²SCAN's.", "r²SCAN can choose the wrong magnetic order, or give one to a crystal that really has none."], "caution": "The crystal's structure or ground state is in some doubt; see the notes after the results.", "structure": {"cell": {"a": 9.27, "b": 5.271, "c": 6.434, "beta": 119.54}, "sites": [["Ca", "2a", 0, 0, 0], ["Eu", "4i", 0.2048, 0, 0.6818], ["B", "4i", 0.4524, 0, 0.2525], ["O", "4i", 0.2831, 0, 0.1489], ["O", "8j", 0.0409, 0.2747, 0.3017]], "relaxed_in": "r²SCAN", "starting_structure": "a calculated one, made by putting other elements into a structure from the Materials Project or the Crystallography Open Database and relaxing it with the learned potential PET-OMat"}, "values": {"curie_temperature_K": 8.9, "mean_field_temperature_K": 21, "curie_weiss_temperature_K": 21, "model_keeps_the_order": true, "magnon_bandwidth_meV": 2.7, "spin_wave_stiffness_meV_Å2": 2.1, "exchange_stiffness_pJ_per_m": 0.09, "mean_spins_with_what_they_induce_μB": {"Eu": 7.0}, "chief_couplings": [{"pair": "Eu–Eu", "distance_Å": 3.34, "neighbours": 1, "J_meV": 3.42}, {"pair": "Eu–Eu", "distance_Å": 3.88, "neighbours": 2, "J_meV": 0.52}, {"pair": "Eu–Eu", "distance_Å": 4.59, "neighbours": 2, "J_meV": 0.07}, {"pair": "Eu–Eu", "distance_Å": 4.96, "neighbours": 1, "J_meV": -0.1}, {"pair": "Eu–Eu", "distance_Å": 5.33, "neighbours": 4, "J_meV": 0.12}, {"pair": "Eu–Eu", "distance_Å": 6.36, "neighbours": 4, "J_meV": 0.04}]}, "ground_state": {"method": "r²SCAN", "program": "dft", "energy_above_hull_meV_per_atom": 18, "magnetic_order": "ferromagnetic"}, "notes_on_the_results": {"notes": ["Europium's couplings are weak, so they can be sensitive to the PAW data, to the U, and to the orbitals on which that acts, which here are orthogonalised pseudo-atomic ones.", "In this calculation it is an insulator.", "All of one atom's couplings add up to: Eu +5.31 meV. The model fades them out between 7 and 14 Å, and each sum is of the faded ones, though the chief couplings are given whole.", "In the model this order is stable against every small turn, so no spiral, canting or other order lies lower.", "The magnons are from linear spin-wave theory without anisotropy. Their stiffness is the geometric mean of three principal values that run from 1.2 to 3.8 meV Å².", "The response is on a k-mesh of 144 points, with a smearing of 0.05 eV.", "The remaining notes are on the crystal's structure and ground state.", "Going by its formulas, the lowest mixture of competing phases holds more trivalent Eu than the crystal does. r²SCAN binds that ion too weakly, and so puts the crystal too low against that mixture."]}, "run_times": {"this_property": ["r²SCAN+U single point (11 atoms, 100 k-points, spin-polarised, light settings): 37 s on 4 vCPUs (Intel Xeon).", "r²SCAN+U single point with exchange couplings (11 atoms, 144 k-points, spin-polarised): 11 min on 4 vCPUs (Intel Xeon).", "UppASD, classical Heisenberg Monte Carlo temperature scan with the model's ground state and spin waves (2 spins and 179 couplings per cell, supercells of some thousands of spins): 75 s on 2 vCPUs (Intel Xeon).", "Together these used 49 vCPU-minutes."]}}